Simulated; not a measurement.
{"formula": "Cs2HgBr", "space_group": "Cmcm", "property": "electric field gradients and quadrupole couplings", "method": {"name": "r²SCAN+rVV10", "program": "dft", "known_error": "These runs use's own PAW data, which differ from the ground state's."}, "notes": ["The gradients are for atoms at rest. Vzz is the tensor's principal value of largest size. A coupling is the size of eQVzz/h, for the isotope's tabulated quadrupole moment Q (Stone, IAEA, INDC(NDS)-0833, 2021). A site's number counts its element's sites in the structure's order.", "Spin–orbit coupling is left out, which can move the gradients at and beside Hg. In our tests it moved some heavy elements' by next to nothing, and Bi's in Bi₂Se₃ by over half.", "We haven't compared a gradient at Hg with measurement, so the known error doesn't cover it."], "caution": "Some of these results are doubtful; see the notes after them.", "values": {"sites": {"Cs1": {"Vzz_1e21_V_per_m2": 3.56, "asymmetry": 0.34, "isotope": "133Cs", "quadrupole_coupling_size_MHz": 0.295, "highest_NQR_line_MHz": 0.062}, "Cs2": {"Vzz_1e21_V_per_m2": 2.67, "asymmetry": 0.41, "isotope": "133Cs", "quadrupole_coupling_size_MHz": 0.222, "highest_NQR_line_MHz": 0.047}, "Hg": {"Vzz_1e21_V_per_m2": 15.1, "asymmetry": 0.83, "Vzz_axis": "along a", "isotope": "201Hg", "quadrupole_coupling_size_MHz": 142, "highest_NQR_line_MHz": 78.6}, "Br": {"Vzz_1e21_V_per_m2": -0.95, "asymmetry": 0.46, "isotope": "79Br", "quadrupole_coupling_size_MHz": 7.12, "highest_NQR_line_MHz": 3.68}}}, "structure": {"cell": {"a": 5.207, "b": 29.098, "c": 5.078}, "sites": [["Cs", "4c", 0, 0.07, 0.25], ["Cs", "4c", 0, 0.3156, 0.25], ["Hg", "4c", 0, 0.4725, 0.25], ["Br", "4c", 0, 0.1931, 0.25]], "relaxed_in": "r²SCAN+rVV10", "starting_structure": "a calculated one from the Alexandria database"}, "ground_state": {"method": "r²SCAN+rVV10", "program": "dft", "energy_above_hull_meV_per_atom": 53, "magnetic_order": "none"}, "notes_on_the_results": {"notes": ["At Hg, a coarser mesh of k-points changes the gradient by 11%.", "At Cs1, Cs2 and Br, a coarser mesh of k-points may change the gradient by up to a quarter, or by 0.04 × 10²¹ V/m² where it is small.", "Where the asymmetry is near 1, Vzz's sign and axis say little."]}, "run_times": {"this_property": ["r²SCAN+rVV10 single point with electric field gradients (8 atoms, 1,056 k-points): 75 s on 4 vCPUs (Intel Xeon).", "r²SCAN+rVV10 single point with electric field gradients on a coarser k-mesh as a check (8 atoms, 528 k-points): 88 s on 4 vCPUs (Intel Xeon).", "Together these used 11 vCPU-minutes."]}}